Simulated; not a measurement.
{"formula": "VMo0.75P0.25O5", "space_group": "P4/n", "property": "random alloy", "of": {"alloy": "VMo1-xPxO5", "x": 0.25}, "method": {"name": "r²SCAN+U+rVV10 (U = 1 eV on V and 2.7 eV on Mo) on a special quasirandom cell of 112 atoms, at 0 K and without the entropy of mixing; the gap is HSE06's without spin–orbit coupling, from that cell's highest filled level to its lowest empty one", "program": "The DFT code, and icet 4.0 for the arrangement", "known_error": "In our tests on seven magnetic oxides of Ti or V, HSE06's gap was 0.9 to 2.2 eV wider than the measured one."}, "notes": ["The gap is that of one small arrangement, whose outermost levels may lie on a few atoms, so it can differ in a larger cell.", "In our tests two codes' mixing energies differed by up to 1.3 meV per atom, which here would be 0.05 eV in the interaction parameter.", "HSE06 can hold up the moments of an open d shell, and open a false gap in a compound that is really a metal, or make a real gap far too wide.", "The cell holds only 4 P atoms, so it is a rough stand-in for a random alloy.", "The distances are means over each shared site's 4 nearest atoms.", "The formation energy is relative to V's fitted energy, Mo's fitted energy, black P (measured enthalpies usually start from red P or else from white P, which lies higher) and O₂'s fitted energy."], "caution": "Some of these results are doubtful; see the notes after them.", "structure": {"origin_choice": 2, "cell": {"a": 6.389, "c": 4.214}, "sites": [["V", "2c", 0.25, 0.25, 0.3332], [{"Mo": 0.75, "P": 0.25}, "2a", 0.25, 0.75, 0], ["O", "2c", 0.25, 0.25, 0.7122], ["O", "8g", 0.0395, 0.6924, 0.7667]], "relaxed_in": "r²SCAN+U+rVV10", "starting_structure": "one between the relaxed VMoO5 and VO(PO4), both begun in the structure of VMoO5, which is a measured one from the Crystallography Open Database"}, "values": {"band_gap_eV": 1.98, "mixing_energy_meV_per_atom": 20.0, "interaction_parameter_eV_per_shared_site": 0.748, "formation_energy_eV_per_atom": -2.17, "net_spin_moment_μB_per_atom": 0.0, "mean_sizes_of_spin_moments_in_atomic_spheres_μB": {"V": 0.5}, "density_g_per_cm3": 4.07, "volume_Å3_per_atom": 12.28, "volume_above_vegards_law_percent": 0.5, "mean_nearest_neighbour_distances_Å": {"Mo–O": 1.76, "P–O": 1.54}}, "ground_state": {"method": "r²SCAN+U+rVV10", "program": "dft", "energy_above_hull_meV_per_atom": 36}, "notes_on_the_results": {"notes": ["Among measured and predicted phases the hull is of another form of VMoO5 (P4/n) and VO(PO4) (P4/n), and lies 16 meV per atom below the end members in this structure, from which the mixing energy is taken.", "The cell's spins were started in the antiferromagnetic order that was found for VMoO5, with its ions' orbitals filled as in the end members. No other start was tried, so a lower state may exist, and a real alloy's spins may be disordered. The mixing energy is taken from each end member's own lowest state, which for VO(PO4) has no moments.", "r²SCAN+U+rVV10 can choose the wrong magnetic order for an end member, or give one to a crystal that really has none.", "A U can give moments to a compound with one d electron that really has none, as it does the metal SrVO₃, and VO₂, whose ions really pair. An end member here has similarly small moments, so the alloy's values may share that doubt.", "The structure is the supercell's average, in VMoO5's symmetry, and the atoms lie up to 0.33 Å from its sites. A learned potential took the relaxation's first steps, and DFT finished it."]}, "run_times": {"this_property": ["r²SCAN+U+rVV10 single point, 12 runs (14 atoms): from 7 s (48 k-points, light settings) to 14 s (48 k-points, spin-polarised, light settings) on 4 vCPUs (AMD EPYC), summing to 2.2 min.", "r²SCAN+U+rVV10 single point, 8 runs (spin-polarised): from 6 s (28 atoms, 36 k-points, light settings) to 24 s (28 atoms, 32 k-points, light settings) on 16 vCPUs, summing to 90 s.", "r²SCAN+U+rVV10 search for the lowest filling of the orbitals, 3 runs (14 atoms, 16 k-points, spin-polarised, light settings): 12 to 27 s each on 4 vCPUs (AMD EPYC), summing to 63 s.", "r²SCAN+U+rVV10 relaxation, 3 runs (14 atoms, spin-polarised): from 6 s (48 k-points, 2 steps) to 17 s (48 k-points, 9 steps) on 16 vCPUs (AMD EPYC), summing to 30 s.", "r²SCAN+U+rVV10 single point with band energies, 3 runs (14 atoms, 192 k-points, spin-polarised): from 11 s (bands at 16 k-points) to 12 s (bands at 11 k-points) on 16 vCPUs (AMD EPYC), summing to 35 s.", "The learned potential PET-OMat, first guess at the structure, which DFT may not use (14 atoms): 9 s on 4 vCPUs (AMD EPYC).", "r²SCAN+U+rVV10 single point, 2 runs (14 atoms, spin-polarised): 9 s (72 k-points) and 10 s (48 k-points) on 4 vCPUs (AMD EPYC).", "r²SCAN+U+rVV10 single point (112 atoms, 3×3×3 k-mesh, spin-polarised): 5.9 min on 16 vCPUs (AMD EPYC).", "r²SCAN+U+rVV10 relaxation, 4 runs (14 atoms): from 10 s (54 k-points, 2 steps) to 19 s (48 k-points, 9 steps) on 4 vCPUs (AMD EPYC), summing to 58 s.", "r²SCAN+U+rVV10 relaxation, 2 runs: 8 s (14 atoms, 216 k-points, 2 steps) and 6.8 min (112 atoms, 12 k-points, spin-polarised, 7 steps) on 16 vCPUs (AMD EPYC).", "r²SCAN+U+rVV10 single point with band energies, 4 runs: from 8 s (14 atoms, 216 k-points, bands at 68 k-points) to 20 min (112 atoms, 3×3×3 k-mesh, bands at 123 k-points, spin-polarised) on 16 vCPUs (AMD EPYC), summing to 33 min.", "r²SCAN+U+rVV10 single point with band energies (14 atoms, 216 k-points, bands at 13 k-points): 11 s on 4 vCPUs (AMD EPYC).", "The learned potential PET-OMat, relaxations of the shaken end members, with the choice of their supercell (112 atoms): 59 s on 4 vCPUs (Intel Xeon).", "icet and the learned potential PET-OMat, search for a special quasirandom structure, and its relaxation to start DFT from (112 atoms): 94 s on 4 vCPUs (Intel Xeon).", "r²SCAN+U+rVV10 relaxation, unconverged (112 atoms, 12 k-points, spin-polarised, 6 steps): 11 min on 16 vCPUs (AMD EPYC).", "HSE06 single point with band energies (112 atoms, 4 k-points, bands at 2 k-points, spin-polarised): 4.8 min on 32 vCPUs (AMD EPYC).", "Together these used 19 vCPU-hours.", "Its runs, timed or not, include those on its pure end members."]}}